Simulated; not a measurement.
{"title": "A matched pair for the selective deposition of Ru: Ru(tmm)(CO)₃, with SiMe₃(NMe₂) as the inhibitor, on W₂N(001) and on SiO₂", "precursor": "Ru(tmm)(CO)₃ [tricarbonyl(trimethylenemethane)ruthenium]", "inhibitor": "SiMe₃(NMe₂) [(dimethylamino)trimethylsilane]", "co-reactant": "H₂ [hydrogen]", "series": ["Selective deposition: Ru(tmm)(CO)₃ [tricarbonyl(trimethylenemethane)ruthenium], after SiMe₃(NMe₂) [(dimethylamino)trimethylsilane], on two surfaces. The first is each member in turn, and the second is amorphous SiO₂ with 4.1 OH per nm²"], "method": "Plane-wave PAW DFT, on periodic slabs. Learned potentials quenched any glass and proposed the poses and paths, and r²SCAN+rVV10 refined the lowest, so it gives the structures, bond lengths and charges. The other functionals' energies are single points on those structures, with hybrids only where the slab has a gap. A lower pose or path may exist, and only a few sorts of first reaction were searched. On a layer those were up to three sorts at what is left of the surface, and one attack on the inhibitor.", "known_errors": "Such calculations failed our test of whether they predict a measured selectivity. A kinetic rule, which we fixed beforehand, turned their energies into a call of growth on one surface, on the other, or with no selectivity. It was right for 22 of 50 published cases (44%), where always saying “no selectivity” is right for 25. Of the 25 selective cases it got 6 and had 3 backwards, and it called 9 of the other 25 selective. Where all the functionals agreed it was right for 19 of 38. On 24 further cases it got 11, as does that same guess. This tests the slabs, the energies and that rule together, and says nothing of any one energy's accuracy. The simpler comparisons of rates that are given here weren't tested themselves, and neither they nor the methods' agreement should be read as a forecast of whether or where a film grows. Each surface is one small, ideal patch, which is taken to stay as it is. A rate is that of the most reactive site that was found, however scarce, so a face with few such sites can seem as reactive as one with many. Steps, grain boundaries, dirt, later reactions, the precursor's decomposition in the gas and the growth of nuclei are left out, so a ratio of first steps' rates isn't a film's selectivity. This method's transition states missed our check against measurements: r²SCAN+rVV10 put 18 of 19, mostly of small molecules on silicon and metals, lower against the gas than experiments do, and was off by 0.38 eV on average (76% of their mean size, or 3.7 decades in a rate at 250 °C), and rev-vdW-DF2 by 0.30 eV (59%). A second check judged r²SCAN+rVV10's mean errors by pass marks that we fixed beforehand. Its measurements are mostly of small molecules, and its desorptions mostly of weakly bound ones, near 200 K. The 55 free-energy barriers to desorption from metals were 22% off, mostly too high, which passes, but is no better than guessing one value for all (rev-vdW-DF2 was 30% off, mostly too low, and misses). Without Au and Ag r²SCAN+rVV10's error is 32%, which would miss. The 31 on bare oxides and graphite were 18% off, which passes (rev-vdW-DF2 was 29% off, and misses). The 20 prefactors of desorption were 1.5 decades off, mostly too high, which only just passes, but is no better than guessing one value for all. The 16 free-energy barriers to a first reaction on metals were 26% off, mostly too low, which misses (rev-vdW-DF2 was 26% off, mostly too low, and misses). The 14 free-energy barriers to a layer's decomposition on metals were 51% off, mostly too high, which misses, and is no better than guessing one value for all (rev-vdW-DF2 was 50% off, and misses). The worst was four times too high, in a perfect layer that left its fragments no free site, and 3 more layers gave no value. The 10 chances that a precursor reacts at a collision were 4.2 decades off, too high in 8, which misses, and is no better than guessing one value for all (rev-vdW-DF2 was 4.0 decades off, too high in 8, and misses). About half of those references are our estimates from the dose that saturates a face, whereas the calculation is for its best site. The 12 chances that H₂ or CH₄ reacts at a collision with a metal were 1.6 decades off, too high in 12, which passes (rev-vdW-DF2 was 1.0 decades off, too high in 10, and passes). The 43 full layers' densities were 27% off, which misses. On metals the outcome was right for 42 of 43 molecules that react on heating, and 18 of 27 that leave whole, which misses. Another 5 of its slowest cases hadn't ended. No rate was checked for a precursor of Mo, Ru or Hf, on a native oxide, or for any precursor on a layer. The W₂N(001) slab isn't in its lowest form. The values here count from the slab as it was prepared, unless they say otherwise. The SiO₂ slab isn't in its lowest form. The values here count from the slab as it was prepared, unless they say otherwise.", "definitions": "Energies are electronic ones, in eV, with no zero-point term. A binding energy, a top and a reaction energy count from the surface and the molecule apart, and are negative where they lie lower. A reaction's top is its highest saddle, or what stands in for one, and its products may lie higher still. Its barrier is that top above the whole molecule's bound state, as it's given. No barrier was searched between that state and the gas or a path's start, so the desorption barrier is taken as the binding's size. A reaction's values are those of the site where its path was followed, and its product may lie lower at another. A table of the fastest reaction's rates takes each method's own fastest at each temperature. But on a layer each reaction's way in from the gas was followed too, and gives the top where it's the harder step. A layer's loss counts from the intact layer, with any co-reactant apart. It's that of one of the better-held molecules, so a weaker one may go sooner, and the last ones later. A method that has no value for it is given r²SCAN+rVV10's in the fates. Those and the uptakes are a freshly dosed layer's, before any co-reactant. A star marks what is bound to the surface, and ·H a molecule or ligand that has taken up a hydrogen.", "rates": {"about": "Rates are by transition-state theory, from each named method's energies on r²SCAN+rVV10's structures, with a value for each temperature. The spread is the range of the methods' logarithms. rev-vdW-DF2 and optB88-vdW are close kin, so their agreement shows little. Gases are ideal, with their translation, rigid rotation, symmetry number and spin. Calculated vibrations are r²SCAN+rVV10's harmonic ones, of the whole molecule and of the surface's light atoms that it engages. A small imaginary one counts as real, and any under 50 cm⁻¹ is raised to that. Estimated vibrations come from a rule of ours, which turns a gas's rigid motions into soft vibrations and is fitted to calculated ones, so their prefactors are only typical ones. On 919 calculated states, most of them outside that fit, it misses the free energy's thermal part by 12% on average (about 13-fold in a rate at 280 °C), and by far more with bulky ligands, so it's shifted to match a like calculated state where there is one. For a bulky precursor that is bonded or reacting on an insulator's layer, that shift instead comes from fits of ours to how tightly its structure is held, made on about 4,000 calculated states. With each face left out in turn, they miss those states' thermal part by 5% on average (about threefold in a rate at 250 °C). They're less sure in the most crowded states, and at a top that is no saddle. On a conductor's layer the same fits are used, and are less sure, since they were made on insulators. They're corrected there by half of their mean miss on the clean face, for that precursor or else for others. Every site is taken to cover 0.2 nm², to match the calculated one, to ignore its neighbours and to trap each molecule that strikes it while it's empty. Desorption follows from that by detailed balance. “At once” marks a constant over kT/h, about 10¹³ s⁻¹, where this theory fails and no spread is given. A reaction's rate is how fast an unreacted site is converted for good, if that were its only reaction. A product can fall back until its by-product leaves, or until a further step uses it up, which is assumed to take a second. Only the time that a site spends unreacted is counted, so a rate can exceed that step's. A layer's group that leaves as a molecule counts as lost only once it's in the gas. An H atom that splits off an arriving molecule on a metal is assumed not to return. The rate includes the wait for a molecule, so it can't exceed the collisions, and methods that all reach that limit may still differ on the barrier. Tunnelling, other conformers and a weakly bound molecule's free gliding are left out, so the spread isn't the whole error. These are single steps on an ideal face, and not rates of growth.", "celsius": [150, 250, 350], "pressures_Pa": {"precursor": 10, "inhibitor": 100, "co-reactant": 100}}, "surfaces": {"W₂N(001)": {"is": "bare tetragonal W₂N(001), of the β-Mo₂N type", "note": "This ordered crystal is a model of the cubic phase, whose N atoms are disordered.", "work_function_eV": {"r²SCAN+rVV10": 3.89}}, "SiO₂": {"is": "amorphous SiO₂ with 4.1 OH per nm²", "note": "This is one patch of 1.5 nm² of one glass, whose sites differ from each other and from other patches'. It has strained small rings, and hollows about 5 Å deep.", "its_form_here": "These are the values of another form of the surface, 0.02 eV below the prepared one in r²SCAN+rVV10, to which it relaxed once a molecule was taken off.", "slab's_band_edges_from_the_vacuum_eV": {"r²SCAN+rVV10": {"highest_filled": -7.92}, "HSE06-D3(BJ)": {"highest_filled": -8.86, "lowest_empty": -1.55}}}}, "precursor_on_the_clean_surfaces": {"W₂N(001)": {"doubts": ["Some of these results are doubtful; see the notes after them."], "whole_molecule": {"held_by": "7 bonds between its C and the face's W, 3 bonds between its O and the face's W and 1 bond between its Ru and the face's N", "shortest_distances_Å": {"its C to the face's W": 2.13, "its O to the face's W": 2.09, "its Ru to the face's N": 2.44}, "its_most_stretched_bond": "Ru–C, by 73%", "bader_charge_of_the_bound_molecule_e": -2.9, "binding_energy_eV": {"r²SCAN+rVV10": -5.27, "rev-vdW-DF2": -4.31, "optB88-vdW": -4.17, "spread": "1.10 eV (21%)"}, "vibrations": "calculated", "desorption": {"log10_prefactor_per_second_at_250_C": 20.9, "log10_rate_constant_per_second": {"r²SCAN+rVV10": [-43.2, -30.9, -22.6], "rev-vdW-DF2": [-31.8, -21.7, -14.9], "optB88-vdW": [-30.1, -20.4, -13.8], "spread": [13.1, 10.5, 8.8]}}}, "fastest_reaction_by_r²SCAN+rVV10_at_250_C": {"equation": "Ru(tmm)(CO)₃ → C₇H₅O₃Ru* + H*, by C–H scission, on the face's metal atoms", "doubts": ["Some of these results are doubtful; see the notes after them."], "sort": "scission of one of its C–H bonds on the face's metal atoms", "lengths_at_its_top_Å": {"C–H, parting": 1.69}, "bader_charge_of_the_gas's_atoms_at_its_end_e": -3.56, "reaction_energy_eV": {"r²SCAN+rVV10": -5.61, "rev-vdW-DF2": -4.51, "optB88-vdW": -4.35, "spread": "1.26 eV (22%)"}, "vibrations": "calculated", "log10_prefactor_per_second_at_250_C": 13.0, "notes_on_the_results": {"doubts": ["Its reaction energy is that of a lower form of the product, to which no way was calculated."]}}, "other_reactions": [{"equation": "Ru(tmm)(CO)₃ → Ru(tmm)(CO)₂* + CO*", "doubts": ["Some of these results are doubtful; see the notes after them."], "r²SCAN+rVV10": {"reaction_energy_eV": -5.57}, "notes_on_the_results": {"doubts": ["At 250 °C its product mostly falls back.", "Its top has no imaginary vibration among the atoms that were moved, so it's very flat, or needs more of the face to move.", "Its saddle is very loose, or another motion's."]}}], "notes_on_the_results": {"doubts": ["The bound molecule has a bond far longer than in the gas (Ru–C, by 73%), so it's only loosely called whole. Its binding, and the barriers that count from it, are those of a molecule that has already opened or partly come apart."]}}, "SiO₂": {"cell": "1.45 nm², 101 atoms before the gas, 1×1 k-points and 540 eV", "whole_molecule": {"held_by": "1 hydrogen bond between its O and the face's H", "shortest_distances_Å": {"its O to the face's H": 2.04}, "bader_charge_of_the_bound_molecule_e": 0.04, "binding_energy_eV": {"r²SCAN+rVV10": -0.86, "rev-vdW-DF2": -0.73, "optB88-vdW": -1.06, "HSE06-D3(BJ)": -0.93, "ωB97M-V": -0.89, "spread": "0.33 eV (38%)"}, "vibrations": "calculated", "desorption": {"log10_prefactor_per_second_at_250_C": 17.6, "log10_rate_constant_per_second": {"r²SCAN+rVV10": [8.8, 10.5, 11.6], "rev-vdW-DF2": [10.3, 11.7, 12.7], "optB88-vdW": [6.3, 8.5, 9.9], "HSE06-D3(BJ)": [7.9, 9.8, 11.0], "ωB97M-V": [8.4, 10.2, 11.4], "spread": [4.0, 3.2, 2.8]}}}, "fastest_reaction_by_r²SCAN+rVV10_at_250_C": {"equation": "O–H* + Ru(tmm)(CO)₃ → O–Ru(CO)₃(tmm·H)*", "doubts": ["Some of these results are doubtful; see the notes after them."], "sort": "addition of the face's O–H to its tmm ligand and its Ru", "lengths_at_its_top_Å": {"O–H, parting": 1.51, "H–C, forming": 1.3, "Ru–O, forming": 3.41}, "bader_charge_of_the_gas's_atoms_at_its_end_e": 0.73, "reaction_energy_eV": {"r²SCAN+rVV10": -1.23, "rev-vdW-DF2": -1.05, "optB88-vdW": -1.39, "HSE06-D3(BJ)": -1.19, "ωB97M-V": -1.33, "spread": "0.34 eV (28%)"}, "vibrations": "calculated", "log10_prefactor_per_second_at_250_C": 12.0, "notes_on_the_results": {"doubts": ["By r²SCAN+rVV10 at 250 °C its product mostly falls back, so its rate rests on the assumed further step, and would be higher if that is quicker.", "Its reaction energy is that of a lower form of the product, to which no way was calculated."]}}, "other_reactions": [{"equation": "Ru(tmm)(CO)₃ → Ru(tmm)(CO)₂* + CO", "doubts": ["Some of these results are doubtful; see the notes after them."], "r²SCAN+rVV10": {"reaction_energy_with_the_by_product_in_the_gas_eV": 0.93}, "notes_on_the_results": {"doubts": ["Its saddle is very loose, or another motion's."]}}]}}, "inhibitor_on_the_clean_surfaces": {"SiO₂": {"cell": "1.45 nm², 101 atoms before the gas, 1×1 k-points and 540 eV", "whole_molecule": {"held_by": "1 hydrogen bond between its N and the face's H", "shortest_distances_Å": {"its N to the face's H": 1.61}, "its_most_stretched_bond": "Si–N, by 3%", "bader_charge_of_the_bound_molecule_e": 0.12, "binding_energy_eV": {"r²SCAN+rVV10": -1.08, "rev-vdW-DF2": -1.06, "optB88-vdW": -1.3, "HSE06-D3(BJ)": -1.18, "ωB97M-V": -1.06, "spread": "0.24 eV (22%)"}, "vibrations": "calculated", "desorption": {"log10_prefactor_per_second_at_250_C": 18.4, "log10_rate_constant_per_second": {"r²SCAN+rVV10": [6.5, 8.8, 10.3], "rev-vdW-DF2": [6.8, 9.0, 10.5], "optB88-vdW": [4.0, 6.7, 8.6], "HSE06-D3(BJ)": [5.4, 7.9, 9.6], "ωB97M-V": [6.9, 9.1, 10.6], "spread": [2.9, 2.4, 2.0]}}}, "fastest_reaction_by_r²SCAN+rVV10_at_250_C": {"equation": "O–H* + SiMe₃(NMe₂) → O–SiMe₃* + HNMe₂", "doubts": ["Some of these results are doubtful; see the notes after them."], "sort": "exchange of its NMe₂ with the face's O–H", "lengths_at_its_top_Å": {"O–H, parting": 2.16, "H–N, forming": 1.02, "Si–O, forming": 1.93}, "reaction_energy_with_the_by_product_in_the_gas_eV": {"r²SCAN+rVV10": -0.99, "rev-vdW-DF2": -0.92, "optB88-vdW": -1.02, "HSE06-D3(BJ)": -1.01, "ωB97M-V": -1.0, "spread": "0.10 eV (10%)"}, "desorption_barrier_of_the_by_product_eV": {"r²SCAN+rVV10": 0.51, "rev-vdW-DF2": 0.47, "optB88-vdW": 0.66, "HSE06-D3(BJ)": 0.54, "ωB97M-V": 0.54, "spread": "0.19 eV (37%)"}, "vibrations": "calculated", "log10_prefactor_per_second_at_250_C": 12.1, "notes_on_the_results": {"doubts": ["An approximate top stands in for its transition state, so its rate is rough.", "Its top is a saddle that a separate search of ours found, and wasn't converged again here."]}}}}, "inhibitor_layers": {"W₂N(001)": {"form": "a layer of SiC₅H₁₄N from SiMe₃(NMe₂), held by C–W and N–W bonds (SiMe₃(NMe₂) → SiC₅H₁₄N* + ½ H₂)", "molecules_in_the_cell": 3, "molecules_per_nm2": 2.0, "height_Å": 5.2, "bonds_to_the_face": {"C–W": {"for_each_molecule": 1.0, "mean_Å": 2.22}, "N–W": {"for_each_molecule": 1.0, "mean_Å": 2.37}}, "share_of_the_face_hidden_from_above": 0.82, "widest_opening_from_above_Å": 3.2, "widest_opening_with_one_missing_Å": 4.8, "energy_of_adding_the_first_eV": {"r²SCAN+rVV10": -2.16, "rev-vdW-DF2": -1.74}, "loss_by_heat": {"equation": "C₅H₁₄NSi* → CH₂* + C₄H₁₂NSi*", "doubts": ["Only the scission of one of each molecule's Si–C bonds was searched. Its other bonds may part far sooner.", "Some of these results are doubtful; see the notes after them."], "reaction_energy_eV": {"r²SCAN+rVV10": 0.77, "rev-vdW-DF2": 0.75, "optB88-vdW": 0.79, "spread": "0.04 eV (5%)"}, "vibrations": "calculated and estimated", "log10_rate_of_crossing_its_top_per_molecule_per_second": {"r²SCAN+rVV10": [-2.4, 0.5, 2.6], "rev-vdW-DF2": [-2.0, 0.9, 2.9], "optB88-vdW": [-3.2, -0.1, 2.0], "spread": [1.0, 0.9]}, "notes_on_the_results": {"doubts": ["By r²SCAN+rVV10 at 250 °C its product mostly falls back, so its rate of crossing is an upper limit on its decomposing by this path.", "Its saddle is DFT's version of a proposed path's top, and wasn't joined to the reactants and the product, so a higher one may lie on the way.", "In C₅H₁₄NSi* → CH₂* + C₄H₁₂NSi* nothing was followed to the gas. Its products were reached by no joined path, and may still lie far above their lowest places. So the molecule may decompose nearly as fast as it crosses that top."]}}}, "SiO₂": {"form": "a layer of SiC₃H₉ from SiMe₃(NMe₂), held by Si–O bonds, in place of some of the face's H (SiMe₃(NMe₂) + H* → SiC₃H₉* + C₂H₇N)", "molecules_in_the_cell": 4, "molecules_per_nm2": 2.8, "height_Å": 3.1, "bonds_to_the_face": {"Si–O": {"for_each_molecule": 1.0, "mean_Å": 1.67}}, "share_of_the_face_hidden_from_above": 0.79, "widest_opening_from_above_Å": 3.2, "widest_opening_with_one_missing_Å": 5.1, "face's_protons_left_in_the_cell": {"O–H": 2}, "energy_of_adding_the_first_eV": {"r²SCAN+rVV10": -1.06, "rev-vdW-DF2": -0.97, "optB88-vdW": -1.11, "HSE06-D3(BJ)": -1.12, "ωB97M-V": -1.06, "spread": "0.15 eV (14%)"}, "loss_by_heat": {"equation": "C₃H₉OSi* + H* → C₃H₁₀OSi", "doubts": ["Some of these results are doubtful; see the notes after them."], "reaction_energy_with_the_by_product_in_the_gas_eV": {"r²SCAN+rVV10": 2.16, "rev-vdW-DF2": 1.95, "optB88-vdW": 2.21, "HSE06-D3(BJ)": 2.31, "ωB97M-V": 2.17, "spread": "0.36 eV (17%)"}, "vibrations": "calculated and estimated", "log10_rate_per_molecule_per_second": {"r²SCAN+rVV10": [-5.6, -1.4], "rev-vdW-DF2": [-3.7, -0.4, 1.9], "optB88-vdW": [-6.0, -1.5], "HSE06-D3(BJ)": [-7.2, -2.5, 0.2], "ωB97M-V": [-5.7, -1.7, 0.8]}, "notes_on_the_results": {"doubts": ["Its top has no imaginary vibration among the atoms that were moved, so it's very flat, or needs more of the face to move.", "A path with a saddle 0.28 eV lower was passed over, for its poorer product or its other stages.", "The step C₃H₉OSi* + H* → C₃H₁₀OSi uses up a cell's 2 remaining acidic H, so by itself it can take at most 2 of its 4 molecules, and only thins the layer.", "The layer is crowded, in that its weakest molecule gains 0.4 eV less than a lone one in r²SCAN+rVV10. Any one molecule's loss can relieve that, so a fast loss may only thin the layer."]}}, "loss_by_H₂": {"equation": "C₃H₉Si* + H₂ → C₃H₁₀Si + H*", "doubts": ["Some of these results are doubtful; see the notes after them."], "reaction_energy_with_the_by_product_in_the_gas_eV": {"rev-vdW-DF2": 1.13, "optB88-vdW": 1.4, "HSE06-D3(BJ)": 1.21, "ωB97M-V": 1.29}, "vibrations": "calculated", "log10_rate_per_molecule_per_second": {"rev-vdW-DF2": [-24.9, -19.4, -15.7], "optB88-vdW": [-25.6, -20.0, -16.1], "HSE06-D3(BJ)": [-25.7, -16.2], "ωB97M-V": [-27.4, -21.4, -17.4]}, "notes_on_the_results": {"doubts": ["The layer is crowded, in that its weakest molecule gains 0.4 eV less than a lone one in r²SCAN+rVV10. Any one molecule's loss can relieve that, so a fast loss may only thin the layer."]}}}}, "precursor_on_a_full_layer": {"W₂N(001)": {"note": "These take the layer as given, though r²SCAN+rVV10 doesn't show it to stay at 250 or 350 °C.", "doubts": ["Some of these results are doubtful; see the notes after them."], "not_searched": ["No further reaction was searched, since in the learned potential the precursor reacts freely with the face itself."], "whole_molecule": {"held_by": "bonding of its O to the face's W", "shortest_distances_Å": {"its O to the face's W": 2.16}, "height_of_its_Ru_above_the_undisturbed_layer's_highest_heavy_atom_Å": 0.4, "bader_charge_of_the_bound_molecule_e": -0.3, "binding_energy_eV": {"r²SCAN+rVV10": -0.98, "rev-vdW-DF2": -0.76, "optB88-vdW": -1.03, "spread": "0.27 eV (28%)"}, "vibrations": "estimated", "desorption": {"log10_prefactor_per_second_at_250_C": 18.2, "log10_rate_constant_per_second": {"r²SCAN+rVV10": [6.4, 8.7, 10.2], "rev-vdW-DF2": [9.1, 10.9, 12.0], "optB88-vdW": [5.9, 8.2, 9.8], "spread": [3.2, 2.7, 2.2]}}}, "notes_on_the_results": {"doubts": ["The whole precursor also has a lower state between the inhibitors. The rates don't wait in it, and so may be too high where it's cool."]}}, "SiO₂": {"note": "These take the layer as given, though r²SCAN+rVV10 doesn't show it to stay at 350 °C.", "cell": "1.45 nm², with 149 atoms in the slab and its layer, 1×1 k-points and a cutoff of 540 eV", "not_searched": ["No attack on the inhibitor was searched, since none of the usual sorts suits it and this precursor."], "whole_molecule": {"held_by": "no bond or hydrogen bond, going by distances", "shortest_distances_Å": {"its O to the face's Si": 3.42}, "height_of_its_Ru_above_the_undisturbed_layer's_highest_heavy_atom_Å": 1.5, "bader_charge_of_the_bound_molecule_e": -0.02, "binding_energy_eV": {"r²SCAN+rVV10": -0.53, "rev-vdW-DF2": -0.45, "optB88-vdW": -0.72, "HSE06-D3(BJ)": -0.57, "ωB97M-V": -0.59, "spread": "0.27 eV (51%)"}, "vibrations": "estimated", "desorption": {"log10_rate_constant_per_second": {"r²SCAN+rVV10": [12.6, "at once", "at once"], "rev-vdW-DF2": ["at once", "at once", "at once"], "optB88-vdW": [10.3, 11.7, 12.6], "HSE06-D3(BJ)": [12.1, "at once", "at once"], "ωB97M-V": [11.8, 12.9, "at once"]}}}, "other_reactions": [{"equation": "O–H* + Ru(tmm)(CO)₃ → O–Ru(CO)₃(tmm·H)*", "doubts": ["Some of these results are doubtful; see the notes after them."], "r²SCAN+rVV10": {"reaction_energy_eV": 1.49}, "notes_on_the_results": {"doubts": ["At 250 °C its product mostly falls back.", "Its saddle wasn't followed down to the reactants and the products."]}}]}}, "precursor_on_a_layer_with_one_molecule_missing": {"W₂N(001)": {"note": "These take the layer as given, though r²SCAN+rVV10 doesn't show it to stay at 250 or 350 °C.", "not_searched": ["No further reaction was searched, since in the learned potential the precursor reacts freely with the face itself."], "whole_molecule": {"held_by": "bonding of its C to the face's W, bonding of its O to the face's W and bonding of its Ru to the face's W", "shortest_distances_Å": {"its O to the face's W": 2.1, "its C to the face's W": 2.09}, "height_of_its_Ru_above_the_undisturbed_layer's_highest_heavy_atom_Å": -2.6, "bader_charge_of_the_bound_molecule_e": -1.94, "binding_energy_eV": {"r²SCAN+rVV10": -3.52, "rev-vdW-DF2": -2.88, "optB88-vdW": -3.03, "spread": "0.64 eV (18%)"}, "vibrations": "estimated", "desorption": {"log10_prefactor_per_second_at_250_C": 20.1, "log10_rate_constant_per_second": {"r²SCAN+rVV10": [-21.6, -13.6, -8.2], "rev-vdW-DF2": [-14.0, -7.4, -3.0], "optB88-vdW": [-15.7, -8.8, -4.2], "spread": [7.6, 6.2, 5.2]}}}, "fastest_reaction_by_r²SCAN+rVV10_at_250_C": {"equation": "Ru(tmm)(CO)₃ → C₇H₅O₃Ru* + H*, by C–H scission, on the face's metal atoms", "doubts": ["Its product was made from a whole precursor that had reached the metal, by moving one H atom, and no path to that form was searched."], "sort": "scission of one of its C–H bonds on the face's metal atoms", "lengths_at_its_top_Å": {"C–H, parting": 1.43}, "reaction_energy_eV": {"r²SCAN+rVV10": -3.79, "rev-vdW-DF2": -3.05, "optB88-vdW": -3.19, "spread": "0.74 eV (20%)"}, "vibrations": "estimated", "log10_prefactor_per_second_at_250_C": 12.8}}, "SiO₂": {"note": "These take the layer as given, though r²SCAN+rVV10 doesn't show it to stay at 350 °C.", "cell": "1.45 nm², with 137 atoms in the slab and its layer, 1×1 k-points and a cutoff of 540 eV", "not_searched": ["No attack on the inhibitor was searched, since none of the usual sorts suits it and this precursor."], "whole_molecule": {"held_by": "no bond or hydrogen bond, going by distances", "shortest_distances_Å": {"its H to the face's Si": 3.04}, "height_of_its_Ru_above_the_undisturbed_layer's_highest_heavy_atom_Å": 0.5, "bader_charge_of_the_bound_molecule_e": -0.01, "binding_energy_eV": {"r²SCAN+rVV10": -0.66, "rev-vdW-DF2": -0.52, "HSE06-D3(BJ)": -0.64, "ωB97M-V": -0.72}, "vibrations": "estimated", "desorption": {"log10_prefactor_per_second_at_250_C": 17.6, "log10_rate_constant_per_second": {"r²SCAN+rVV10": [11.0, 12.3, "at once"], "rev-vdW-DF2": [12.6, "at once", "at once"], "optB88-vdW": [8.8, 10.5, 11.6], "HSE06-D3(BJ)": [12.4, "at once"], "ωB97M-V": [10.4, 11.8, 12.7]}}}, "fastest_reaction_by_r²SCAN+rVV10_at_250_C": {"equation": "O–H* + Ru(tmm)(CO)₃ → O–Ru(CO)₃(tmm·H)*", "doubts": ["Some of these results are doubtful; see the notes after them."], "sort": "addition of the face's O–H to its tmm ligand and its Ru", "lengths_at_its_top_Å": {"O–H, parting": 1.6, "H–C, forming": 1.22, "Ru–O, forming": 3.1}, "reaction_energy_eV": {"rev-vdW-DF2": 0.03, "optB88-vdW": -0.38, "HSE06-D3(BJ)": -0.05, "ωB97M-V": -0.35}, "vibrations": "estimated", "log10_prefactor_per_second_at_250_C": 12.5, "notes_on_the_results": {"doubts": ["By r²SCAN+rVV10 at 250 °C its product mostly falls back, so its rate rests on the assumed further step, and would be higher if that is quicker."]}}, "other_reactions": [{"equation": "Ru(tmm)(CO)₃ → Ru(tmm)(CO)₂* + CO"}]}}, "comparison": {"about": "These are calculated steps on ideal slabs, and no forecast of whether or where a film grows, even where the methods agree. A rule that we built on such steps called 22 of 50 published cases of selective deposition rightly (44%), where always saying “no selectivity” gets 25. What follows comes from the same states as the rates above. The precursor's uptake is how often an empty site gains it for at least a second. Where the bound molecule stays that long, every collision is assumed to count, less any that a calculated saddle before that state turns back. Otherwise it's the collisions times the chance of its likeliest reaction that leaves its central atom there. It has a range where a product can fall back or carry that atom off, or where the whole molecule, if it ignored its neighbours, would fill most sites but leaves within a second, as the further step that uses that state up takes a second or no time. Where r²SCAN+rVV10 has a by-product leave within that second, its calculated exit is the further step, and gives no range. By our own criterion the inhibitor stays where a lone molecule takes the layer's form within 100 s at 100 Pa, and then can't return to the gas within a second. A form that loses an H to a metal, or an acidic one to a bare metallic nitride's N or a metal's adsorbed O (whose hop to the metal is assumed), stays instead unless it's over 0.2 eV uphill in free energy, with that H adsorbed or gone as H₂ at 0.1 Pa, and always where we lack the H's energy. The layer is then taken to be complete, unless heat removes one of its molecules, or takes one over the top of a scission on a metal (other than a β hydrogen's), within a second, which may only thin it, and the precursor then has no rate. Nor has it where a form that wouldn't last crosses such a top, or loses one of two fragments other than H, sooner than it returns to the gas. Otherwise, where no form stays the surface is taken to be clean, though a few molecules may still break there, and where only another form does, whose layer wasn't calculated, the precursor has no rate. A layer is full by our own cut-off on what a further molecule gains, and a missing molecule's site is as it was before the inhibitor came. Further bonds, cross-links and reactions of a molecule's leftover ligands are left out, and only a few sorts of loss were searched. A form that has given off a by-product is assumed not to return, though on a hydroxylated oxide it might, by taking a neighbouring OH's proton.", "the_inhibitor's_fate": {"W₂N(001)": {"note": "These leave out a possible way of decomposing, which wasn't searched.", "r²SCAN+rVV10": ["stays", "thins or decomposes", "thins or decomposes"], "rev-vdW-DF2": ["stays", "thins or decomposes", "thins or decomposes"], "optB88-vdW": ["stays", "stays", "thins or decomposes"]}, "SiO₂": {"r²SCAN+rVV10": ["stays", "stays", "is thinned by heat"], "rev-vdW-DF2": ["stays", "stays", "is thinned by heat"], "optB88-vdW": ["stays", "stays", "is thinned by heat"], "HSE06-D3(BJ)": ["stays", "stays", "is thinned by heat"], "ωB97M-V": ["stays", "stays", "is thinned by heat"]}}, "log10_of_the_precursor's_uptake_on_W₂N(001)_over_that_on_SiO₂": {"without the inhibitor": {"r²SCAN+rVV10": [7.6, 8.0, "7.0 to 9.6"], "rev-vdW-DF2": [8.5, "7.9 to 9.6", "7.5 to 11.0"], "optB88-vdW": [4.5, "4.7 to 6.4", "4.8 to 8.3"], "spread": [4.0, 2.7]}}, "at_250_C": {"the inhibitor": "By r²SCAN+rVV10, on W₂N(001) the inhibitor thins or decomposes, and on SiO₂ it stays. On W₂N(001) heat breaks up a better-held molecule of the layer in very roughly 10^-1 s (C₅H₁₄NSi* → CH₂* + C₄H₁₂NSi*, +0.8 eV), though its fragments may rejoin. What that leaves can differ from the calculated gap. On SiO₂ the inhibitor's own barrier is rough, as its top is no saddle. On SiO₂ heat removes a better-held molecule of the layer in very roughly 10^1 s (C₃H₉OSi* + H* → C₃H₁₀OSi, +2.2 eV), but that uses up the acidic H, and so only thins it. What that leaves can differ from the calculated gap. On SiO₂ one more molecule would still lower the free energy, by about 0.5 eV. On SiO₂ our full layer is denser than most measured trimethylsilyl layers on silica, so a real one may block far less. By optB88-vdW, on W₂N(001) it stays.", "without the inhibitor": "By r²SCAN+rVV10, on W₂N(001) the precursor binds by 5.3 eV and stays, and is assumed to be taken up at every collision, which is an upper limit, as any barrier on its way in is left out. On W₂N(001) its bound state already has a bond far longer than in the gas, and so is partly reacted. On SiO₂ the precursor is taken up by reacting (O–H* + Ru(tmm)(CO)₃ → O–Ru(CO)₃(tmm·H)*), at about 10^-4 s⁻¹. Its calculated uptake is at least tenfold faster on W₂N(001) by all 3 methods."}}}